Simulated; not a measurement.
{"formula": "V2Co3Rh3", "space_group": "Pmmm", "property": "orbital make-up of the electronic states", "method": {"name": "r²SCAN, with Löwdin's projections of the states", "program": "our DFT code", "known_error": "In our tests on 61 crystals, our DFT code and VASP agreed within 0.05 eV on a centre and 1 point on a share nine times in ten, but another choice of orbitals often changes a share by 10 to 60% of itself, and typically moves a centre by 0.1 eV, or by 0.3 for an early metal's d and 0.7 for a metal's p."}, "notes": ["Our DFT code projects the states on free atoms' orbitals, made orthogonal by Löwdin's method, and our own script averages over energy, so counts and shares are approximate.", "A shell's centre is the mean energy of the middle 80% of its filled states, over all its element's atoms, and its marks are the means around their 10% and 90% points. Its count includes its share of the bonds, so a formally empty shell has one too.", "Energies are from the Fermi level, and states are counted down to −12 eV, or −17 for V 3d. A shell may have gaps between its marks, so its centre is a mean and needn't be a level. Weight in a distant band can pull a mark far out, and the centre too.", "Densities of states are of both spins, and are converged to about 5%, except beside narrow peaks and in dips. Those at the Fermi level are averaged over about 0.1 eV, so beside a steep edge they take in its tail.", "The rest of the states lies in shells that aren't named, such as most elements' outer s, or in no orbital, as between the atoms. Most metals' empty p shells aren't projected on, so their neighbours' counts and shares take in part of that weight.", "The remaining notes are on the crystal's structure and ground state.", "r²SCAN puts the magnetic metals Cr, Fe and Co too low in energy beside many of their compounds, so one that has been made can seem unstable, most of all where that element is among its competing phases.", "r²SCAN can give a metal moments that are too large, or that the real one lacks, and can choose the wrong order."], "values": {"filled_shells": {"V 3d": {"electrons_per_atom": 3.8, "centre_eV": -2.56, "lower_mark_eV": -5.0, "upper_mark_eV": -0.6}, "Co 3d": {"electrons_per_atom": 7.7, "centre_eV": -2.6, "lower_mark_eV": -4.7, "upper_mark_eV": -0.7}, "Rh 4d": {"electrons_per_atom": 8.3, "centre_eV": -3.25, "lower_mark_eV": -5.2, "upper_mark_eV": -1.0}}, "states_at_the_fermi_level_per_eV_per_atom": 0.63, "mean_states_per_eV_per_atom_in_ranges_from_the_fermi_level": {"−1.5 to 0 eV": 1.14, "−0.3 to 0 eV": 0.74, "0 to 0.3 eV": 0.61, "0 to 1.5 eV": 1.3}, "shares_at_the_fermi_level_percent": {"Co 3d": 52, "Rh 4d": 22, "V 3d": 19, "the rest": 7}, "states_at_the_fermi_level_per_eV_per_atom_of_its_element": {"V 3d": 0.48, "Co 3d": 0.87, "Rh 4d": 0.37}}, "structure": {"cell": {"a": 3.598, "b": 3.683, "c": 7.537}, "sites": [["V", "2q", 0, 0, 0.2453], ["Co", "1b", 0.5, 0, 0], ["Co", "1e", 0, 0.5, 0], ["Co", "1g", 0, 0.5, 0.5], ["Rh", "1d", 0.5, 0, 0.5], ["Rh", "2t", 0.5, 0.5, 0.2415]], "relaxed_in": "r²SCAN", "starting_structure": "a calculated one from the Alexandria database"}, "ground_state": {"method": "r²SCAN", "program": "our DFT code", "energy_above_hull_meV_per_atom": 38, "magnetic_order": "ferrimagnetic"}, "notes_on_the_results": {"notes": ["Within 1.5 eV of the Fermi level the density of states, per eV and atom and averaged over about 0.1 eV, is highest (2.00) at +1.20 eV. Within 1.5 eV of the Fermi level it is lowest (0.60) at +0.15 eV."]}, "run_times": {"this_property": ["Our DFT code, r²SCAN single point with density of states (8 atoms, 500 k-points, 2,916-point k-mesh for the density of states, spin-polarised): 69 s on 16 vCPUs (AMD EPYC)."]}}